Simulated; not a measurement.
{"formula": "C12H17NO3", "space_group": "P-1", "property": "band gap", "method": {"name": "HSE06, without phonons or spin–orbit coupling, but for the values that name the coupling", "program": "dft", "known_error": "In our tests on crystals of molecules or rare-gas atoms, HSE06's gap was 2 to 4.6 eV narrower than our G₀W₀'s and 3.8 narrower than one measured band gap, though 0.3 above one edge of absorption."}, "notes": ["HSE06's band edges were sought on its k-mesh, at points where the ground state's bands lie at or near their edges, and where its own levels pointed to a narrower gap. So a place that symmetry doesn't fix is usually taken from those bands, and is only rough.", "Coordinates of k are in the reciprocal axes of the conventional cell."], "values": {"band_gap_eV": 4.87, "gap_type": "indirect, but nearly direct", "valence_top_at": "zone-boundary point k = (0.5, 0.5, 0)", "conduction_bottom_at": "near k = (0.24, 0.44, −0.03)", "least_direct_gap_eV": 4.9, "least_direct_gap_at": "near k = (0.39, 0.42, −0.07)", "band_gap_with_spin_orbit_eV": 4.87}, "structure": {"cell": {"a": 6.81, "b": 9.181, "c": 9.68, "alpha": 78.93, "beta": 89.15, "gamma": 75.39}, "sites": [["C", "2i", 0.0633, 0.1395, 0.2889], ["C", "2i", 0.093, 0.5519, 0.8344], ["C", "2i", 0.0914, 0.7924, 0.1501], ["C", "2i", 0.1156, 0.3877, 0.1833], ["C", "2i", 0.1449, 0.799, 0.733], ["C", "2i", 0.1506, 0.9762, 0.3613], ["C", "2i", 0.1946, 0.2344, 0.2459], ["C", "2i", 0.2245, 0.645, 0.7931], ["C", "2i", 0.257, 0.8787, 0.1418], ["C", "2i", 0.2915, 0.3997, 0.5099], ["C", "2i", 0.3923, 0.2437, 0.5913], ["C", "2i", 0.4453, 0.8011, 0.0719], ["H", "2i", 0.0538, 0.1401, 0.8204], ["H", "2i", 0.0337, 0.9124, 0.3799], ["H", "2i", 0.0702, 0.7638, 0.0477], ["H", "2i", 0.1518, 0.4321, 0.8826], ["H", "2i", 0.1443, 0.3986, 0.4691], ["H", "2i", 0.1973, 0.9953, 0.0811], ["H", "2i", 0.1346, 0.6855, 0.2278], ["H", "2i", 0.2199, 0.4582, 0.1492], ["H", "2i", 0.2202, 0.9749, 0.4629], ["H", "2i", 0.246, 0.8727, 0.7018], ["H", "2i", 0.3854, 0.4321, 0.4228], ["H", "2i", 0.3875, 0.6003, 0.8087], ["H", "2i", 0.2739, 0.4843, 0.5776], ["H", "2i", 0.4121, 0.8065, 0.9611], ["H", "2i", 0.4322, 0.068, 0.2824], ["H", "2i", 0.5017, 0.3197, 0.8778], ["H", "2i", 0.432, 0.1432, 0.9206], ["O", "2i", 0.3199, 0.1346, 0.6156], ["O", "2i", 0.3982, 0.1816, 0.2669], ["O", "2i", 0.4184, 0.7588, 0.3636], ["N", "2i", 0.3175, 0.9063, 0.2784]], "relaxed_in": "r²SCAN+rVV10", "starting_structure": "a measured one from the Crystallography Open Database"}, "ground_state": {"method": "r²SCAN+rVV10", "program": "dft", "energy_above_hull_meV_per_atom": 190, "band_gap_eV": 4.03, "magnetic_order": "none"}, "notes_on_the_results": {"notes": ["At their nearest, the two edges' k-points lie 0.24 Å⁻¹ apart.", "Spin–orbit coupling doesn't change the gap in r²SCAN on this structure, and so is taken not to change HSE06's.", "The remaining notes are on the crystal's structure and ground state.", "Its volume ends 10% smaller than in the measured structure from which it began. The calculation leaves out thermal and zero-point expansion."]}, "run_times": {"this_property": ["HSE06 single point with band energies (66 atoms, 12 k-points, bands at 8 k-points): 48 s on 16 vCPUs (Intel Xeon).", "r²SCAN single point, 2 runs (66 atoms): 10 s (24 k-points) and 31 s (72 k-points) on 16 vCPUs (Intel Xeon).", "r²SCAN single point with band energies, 3 runs (66 atoms, 24 k-points): from 19 s (bands at 15 k-points) to 30 s (bands at 77 k-points) on 16 vCPUs (Intel Xeon), summing to 72 s.", "r²SCAN+SOC single point with band energies (66 atoms, 24 k-points, with a search for the band edges over many further k-points): 31 s on 16 vCPUs (Intel Xeon).", "Together these used 51 vCPU-minutes.", "Of these, the runs added for a study of the band edges with spin–orbit coupling (methods run: r²SCAN, r²SCAN+SOC) used 38 vCPU-minutes.", "A calculation may also rest on runs that weren't added for it."]}}